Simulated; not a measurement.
{"formula": "Ca2IrPd3Sn4", "space_group": "P-4m2", "property": "relaxed structure and formation energy", "method": {"name": "r²SCAN", "program": "dft", "known_error": "On alloys and other crystals with few anions or none in our tests, it missed measured formation enthalpies by 0.05 eV per atom and volumes by 1.5% on average. Its competing phases and elements may have used any of our builds. Put on one zero, their energies agreed within 0.13 meV per atom in nine of ten, but about one magnetic run in fifty ended in another state."}, "notes": ["The values with spin–orbit coupling rest on a further run, with no atom moved. All the others leave it out.", "The hull is built from a list of measured and predicted phases of these elements, in the same method. Most of those were relaxed by a learned potential and then loosely by DFT, which in a few left the potential's cell as it was.", "In our tests the cohesive energies of 22 transition metals missed by 0.4 eV per atom on average, and a compound carries its elements' errors in proportion.", "The states at the Fermi level are averaged over about 0.1 eV.", "A label such as Pd1 counts that element's sites, in the structure's order.", "Our list of phases has no other structure of this formula, so none was compared.", "r²SCAN puts grey tin, the reference for Sn, about 0.1 eV per atom too far below white tin, the metal (against the real difference in Mehl et al., arXiv:2010.07168). So a metal's formation energy can be about 0.1 eV too high for each Sn atom, as our fit to measured intermetallics also finds, with a wide scatter. That changes its energy above the hull only where elemental Sn is a competing phase."], "values": {"formation_energy_eV_per_atom": -0.64, "energy_above_hull_meV_per_atom": 36, "cohesive_energy_eV_per_atom": 4.3, "band_gap_eV": 0.0, "states_at_fermi_level_per_eV_per_atom": 0.42, "unenhanced_sommerfeld_coefficient_mJ_per_K2_per_mol_of_atoms": 0.99, "density_g_per_cm3": 8.1, "volume_Å3_per_atom": 21.87, "magnetic_order": "none", "formation_energy_with_spin_orbit_eV_per_atom": -0.633, "band_gap_with_spin_orbit_eV": 0.0, "states_at_fermi_level_with_spin_orbit_per_eV_per_atom": 0.42, "dimensions_of_bonding": 3, "is_polar": false, "nearest_neighbours_Å": {"Pd–Sn": 2.61, "Ir–Sn": 2.64, "Ca–Pd": 3.36}, "neighbours": {"Ca": "6 Pd (4 at 3.36 and 2 at 3.55 Å), 8 Sn (4 at 3.37 and 4 at 3.62 Å) and 2 Ir at 3.55 Å [1 more Sn at 4.25 Å]", "Ir": "4 Sn at 2.64 Å, 4 Pd at 3.11 Å and 4 Ca at 3.55 Å", "Pd1": "4 Sn at 2.64 Å, 4 Ir at 3.11 Å and 4 Ca at 3.55 Å", "Pd2": "5 Sn (1 at 2.61 and 4 at 2.71 Å) and 4 Ca at 3.36 Å", "Sn1 and Sn2": "4 Pd at 2.71 Å, 4 Sn at 3.11 Å and 4 Ca at 3.62 Å [distorted cuboctahedron]", "Sn3": "3 Pd (1 at 2.61 and 2 at 2.64 Å), 2 Ir at 2.64 Å and 4 Ca at 3.37 Å"}, "lowest_mixture_of_other_formulas": [{"formula": "CaPdSn", "space_group": "Pnma", "share_of_atoms": 0.375, "formation_energy_eV_per_atom": -0.843, "structure_is_from": "the Materials Project"}, {"formula": "CaPd3Sn2", "space_group": "Pnma", "share_of_atoms": 0.3, "formation_energy_eV_per_atom": -0.701, "structure_is_by_analogy": true}, {"formula": "CaIr4Sn6", "space_group": "I-42m", "share_of_atoms": 0.275, "formation_energy_eV_per_atom": -0.454, "structure_is_from": "OQMD"}, {"formula": "PdSn", "space_group": "Pnma", "share_of_atoms": 0.05, "formation_energy_eV_per_atom": -0.503, "structure_is_from": "the Materials Project"}], "energy_above_that_mixture_meV_per_atom": 36}, "structure": {"cell": {"a": 4.392, "c": 11.335}, "sites": [["Ca", "2g", 0, 0.5, 0.2456], ["Ir", "1a", 0, 0, 0], ["Pd", "1b", 0.5, 0.5, 0], ["Pd", "2g", 0, 0.5, 0.6406], ["Sn", "1c", 0.5, 0.5, 0.5], ["Sn", "1d", 0, 0, 0.5], ["Sn", "2g", 0, 0.5, 0.8707]], "relaxed_in": "r²SCAN", "before_relaxation": {"source": "a calculated one from the Alexandria database", "space_group": "P-4m2", "cell": {"a": 4.379, "c": 11.616}, "sites": [["Ca", "2g", 0, 0.5, 0.2478], ["Ir", "1a", 0, 0, 0], ["Pd", "1b", 0.5, 0.5, 0], ["Pd", "2g", 0, 0.5, 0.6432], ["Sn", "1c", 0.5, 0.5, 0.5], ["Sn", "1d", 0, 0, 0.5], ["Sn", "2g", 0, 0.5, 0.8691]]}}, "notes_on_the_results": {"notes": ["DFT reaches this structure both by itself and after a learned potential has taken the relaxation's first steps. No distortion of lower symmetry was looked for, except any that an order of spins or orbitals brings, so the crystal may be unstable against one.", "The formation energy is relative to fcc Ca, fcc Ir, fcc Pd (ferromagnetic in r²SCAN, unlike the real metal; the moments lower that metal by about 10 meV per Pd atom) and grey Sn.", "No lower state came from starting with parallel or opposed spins."]}, "run_times": {"relaxation_and_ground_state": ["The learned potential PET-MAD, first guess at the structure, which DFT may not use (10 atoms): 17 s on 4 vCPUs (AMD EPYC).", "r²SCAN single point, 9 runs: from 15 s (10 atoms, 144 k-points, light settings) to 66 s (20 atoms, 72 k-points, spin-polarised, light settings) on 4 vCPUs (AMD EPYC), summing to 4.5 min.", "r²SCAN single point (20 atoms, 72 k-points, spin-polarised, light settings): 24 s on 16 vCPUs (AMD EPYC).", "r²SCAN relaxation (10 atoms, 192 k-points, 6 steps): 14 s on 16 vCPUs (AMD EPYC).", "r²SCAN relaxation (10 atoms, 72 k-points, 4 steps): 21 s on 4 vCPUs (AMD EPYC).", "r²SCAN single point with band energies (10 atoms, 196 k-points, bands at 121 k-points): 20 s on 16 vCPUs (AMD EPYC).", "r²SCAN single point with density of states (10 atoms, 147 k-points, 1,176-point k-mesh for the density of states): 18 s on 16 vCPUs (AMD EPYC).", "r²SCAN+SOC single point with density of states (10 atoms, 147 k-points, 1,176-point k-mesh for the density of states): 62 s on 16 vCPUs (AMD EPYC).", "Together these used 57 vCPU-minutes."]}}